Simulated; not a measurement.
{"formula": "C10H5ClO3", "space_group": "P-1", "property": "orbital make-up of the electronic states", "method": {"name": "r²SCAN+rVV10, with Löwdin's projections of the states", "program": "our DFT code", "known_error": "In our tests on 61 crystals, our DFT code and VASP agreed within 0.05 eV on a centre and 1 point on a share nine times in ten, but another choice of orbitals often changes a share by 10 to 60% of itself, and typically moves a centre by 0.1 eV, or by 0.3 for an early metal's d and 0.7 for a metal's p."}, "notes": ["Our DFT code projects the states on free atoms' orbitals, made orthogonal by Löwdin's method, and our own script averages over energy, so counts and shares are approximate.", "A shell's centre is the mean energy of the middle 80% of its filled states, over all its element's atoms, and its marks are the means around their 10% and 90% points. Its count includes its share of the bonds, so a formally empty shell has one too.", "What a shell has below the lowest energy that is counted, as in the 2s bands of N, O and F, is left out, so its count can be short.", "Energies are from the valence-band top, and states are counted down to −12 eV. A shell may have gaps between its marks, so its centre is a mean and needn't be a level. Weight in a distant band can pull a mark far out, and the centre too.", "The shares of the highest filled and the lowest empty state are means over any states that are degenerate with them. Those within 0.3 eV can differ, since a flatter band nearby can outweigh that state.", "The rest of the states lies in shells that aren't named, such as most elements' outer s, or in no orbital, as between the atoms.", "The remaining notes are on the crystal's structure and ground state.", "In a crystal of molecules, the gap in r²SCAN+rVV10 was typically 35 to 45% narrower than by G₀W₀ in our tests."], "structure": {"cell": {"a": 3.769, "b": 5.826, "c": 18.275, "alpha": 85.66, "beta": 88.2, "gamma": 85.41}, "sites": [["C", "2i", 0.0124, 0.2396, 0.201], ["C", "2i", 0.0347, 0.3062, 0.3344], ["C", "2i", 0.0825, 0.1988, 0.0644], ["C", "2i", 0.1076, 0.3753, 0.2608], ["C", "2i", 0.1233, 0.437, 0.3899], ["C", "2i", 0.1358, 0.3263, 0.1287], ["C", "2i", 0.2728, 0.5802, 0.2452], ["C", "2i", 0.2823, 0.6428, 0.3713], ["C", "2i", 0.2998, 0.5269, 0.1201], ["C", "2i", 0.3596, 0.7188, 0.2996], ["H", "2i", 0.0794, 0.9503, 0.9255], ["H", "2i", 0.0944, 0.8524, 0.6533], ["H", "2i", 0.0697, 0.3828, 0.4468], ["H", "2i", 0.3938, 0.6004, 0.0675], ["H", "2i", 0.4924, 0.8745, 0.2848], ["O", "2i", 0.1602, 0.9313, 0.7884], ["O", "2i", 0.2069, 0.2485, 0.0033], ["O", "2i", 0.3639, 0.6549, 0.1746], ["Cl", "2i", 0.3944, 0.8066, 0.4415]], "relaxed_in": "r²SCAN+rVV10", "starting_structure": "a measured one from the Crystallography Open Database"}, "values": {"filled_shells": {"C 2p": {"electrons_per_atom": 2.6, "centre_eV": -5.39, "lower_mark_eV": -9.8, "upper_mark_eV": -1.2}, "H 1s": {"electrons_per_atom": 0.7, "centre_eV": -6.21, "lower_mark_eV": -10.0, "upper_mark_eV": -2.7}, "O 2p": {"electrons_per_atom": 4.3, "centre_eV": -3.98, "lower_mark_eV": -7.5, "upper_mark_eV": -0.5}, "Cl 3p": {"electrons_per_atom": 5.1, "centre_eV": -3.56, "lower_mark_eV": -6.9, "upper_mark_eV": -1.7}}, "shares_within_0.3_eV_of_the_valence_band_top_percent": {"O 2p": 72, "C 2p": 18, "H 1s": 6, "the rest": 3}, "shares_within_0.3_eV_of_the_conduction_band_bottom_percent": {"C 2p": 75, "O 2p": 21, "the rest": 3}, "shares_of_the_highest_filled_state_percent": {"O 2p": 73, "C 2p": 18, "H 1s": 6, "the rest": 3}, "shares_of_the_lowest_empty_state_percent": {"C 2p": 75, "O 2p": 22, "the rest": 3}}, "ground_state": {"method": "r²SCAN+rVV10", "program": "our DFT code", "energy_above_hull_meV_per_atom": 306, "magnetic_order": "none"}, "run_times": {"this_property": ["Our DFT code, r²SCAN+rVV10 single point with density of states (38 atoms, 105 k-points, 450-point k-mesh for the density of states): 55 s on 16 vCPUs (AMD EPYC)."]}}